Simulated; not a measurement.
{"formula": "Li4ZnBr6", "space_group": "Cc", "property": "spin–orbit splittings at the band edges", "method": {"name": "r²SCAN with spin–orbit coupling", "program": "dft", "known_error": "In our tests on 11 semiconductors with no atom heavier than tellurium, r²SCAN's split-off energies were typically 5% under the measured ones (in Carrier and Wei, arXiv:cond-mat/0403409), while its gaps are usually too narrow, and its spin splittings have had only one test against measurement (Sakano et al., arXiv:1205.3005)."}, "notes": ["The bands, and so the gap, were made self-consistent with spin–orbit coupling, with no atom moved.", "The remaining notes are on the crystal's structure and ground state.", "The gap of a halide in r²SCAN+rVV10 is typically 25 to 35% too narrow, by our tests."], "caution": "Some of these results are doubtful; see the notes after them.", "values": {"r²SCAN_gap_without_the_coupling_eV": 4.8, "r²SCAN_gap_with_the_coupling_eV": 4.66, "valence_top_at": "Γ", "conduction_bottom_at": "Γ", "valence_spin_splitting_meV": 0, "valence_spin_splitting_coefficient_α_eV_Å": 0.07, "conduction_spin_splitting_meV": 0, "conduction_spin_splitting_coefficient_α_eV_Å": "under 0.05"}, "structure": {"cell": {"a": 12.339, "b": 7.409, "c": 12.93, "beta": 107.5}, "sites": [["Li", "4a", 0, 0.0417, 0], ["Li", "4a", 0.1584, 0.2601, 0.3214], ["Li", "4a", 0.3186, 0.3318, 0.6677], ["Li", "4a", 0.3452, 0.1185, 0.965], ["Zn", "4a", 0.0849, 0.2272, 0.7388], ["Br", "4a", 0.1964, 0.0069, 0.1896], ["Br", "4a", 0.1352, 0.2432, 0.9292], ["Br", "4a", 0.137, 0.5045, 0.6724], ["Br", "4a", 0.335, 0.2228, 0.4831], ["Br", "4a", 0.3969, 0.3397, 0.1303], ["Br", "4a", 0.4641, 0.2803, 0.8574]], "relaxed_in": "r²SCAN+rVV10", "starting_structure": "a calculated one from the Alexandria database"}, "ground_state": {"method": "r²SCAN+rVV10", "program": "dft", "energy_above_hull_meV_per_atom": 43, "magnetic_order": "none"}, "notes_on_the_results": {"notes": ["Without the coupling, the valence edge at Γ has three levels within 72 meV. With it, the second pair of levels there lies 56 meV lower than the first, and the third 150 meV lower. The closest fit to one threefold level has a split-off energy of 107 meV. That doesn't count as a value, since without the coupling another level lies only 46 meV beyond them, and may be among those pairs.", "Without the coupling, the conduction edge isn't a threefold level that lies clear of the other bands, so it gets no split-off energy.", "Spins at the valence edge: the band's two branches lie within 1 meV of each other. Near Γ they part by 2αk, with a linear coefficient α of 0.07 eV Å roughly across [3 0 2] and next to nothing along it. The spins keep mostly to one axis, along [1 0 1]. Their component along it makes up 100% of their squared length, with each direction of k weighted by its splitting squared. But the spin–orbit field that splits the branches keeps less to one axis than the spins do, since they follow it more fully along some axes than along others. The field's share, which is the largest α² over the sum of α² along α's three principal axes, is 57%, and counts as the overall share. Rashba's pattern makes up 51% of the spins' squared length, with the same weights.", "Spins at the conduction edge: the band's two branches lie within 1 meV of each other. Near Γ they have no splitting that is linear in k, or one with a coefficient under 0.05 eV Å. The fit gives about 0.019, which is too small to be resolved here.", "The remaining notes are on the crystal's structure and ground state.", "The crystal's relaxation moved far from the starting structure."]}, "run_times": {"this_property": ["r²SCAN single point (22 atoms, 18 k-points): 19 s on 4 vCPUs (Intel Xeon).", "r²SCAN single point (22 atoms, 72 k-points): 17 s on 16 vCPUs (Intel Xeon).", "r²SCAN single point with band energies (22 atoms, 18 k-points, bands at 52 k-points): 12 s on 16 vCPUs (AMD EPYC).", "r²SCAN single point with band energies (22 atoms, 18 k-points, bands at 5 k-points): 19 s on 4 vCPUs (Intel Xeon).", "r²SCAN+SOC single point with band energies (22 atoms, 18 k-points, with a search for the band edges over many further k-points): 2.4 min on 16 vCPUs (Intel Xeon).", "Together these used 48 vCPU-minutes."]}}